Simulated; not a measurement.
{"title": "Ligand exchange on a hydrogen-ended face, on Si(100)-(2×1), with one H on each dimer atom: BEt₃ binds at Si–H and loses Et as C₂H₆", "sort": "ligand exchange on a hydrogen-ended face", "process": "Steps of this sort occur in a precursor's half-cycle of atomic layer deposition. These molecules and this surface are one of many combinations that were calculated for comparison, and need not be a working process.", "equation": "Si–H* + BEt₃ → Si–BEt₂* + C₂H₆", "notation": "A star marks what is bound to the surface. Et is ethyl.", "surface": "Si(100)-(2×1), with one H on each dimer atom", "molecules": ["BEt₃, triethylborane", "C₂H₆, ethane"], "series": [{"series": "on several surfaces: BEt₃ binds at X–H and loses Et as C₂H₆", "what_changes": "the surface", "here": "Si(100)-(2×1), with one H on each dimer atom"}, {"series": "on Si(100)-(2×1), with one H on each dimer atom: MEt₃ binds at Si–H and loses Et as C₂H₆", "what_changes": "the central atom M", "here": "B"}, {"series": "on Si(100)-(2×1), with one H on each dimer atom: BL₃ binds at Si–H and loses L as HL", "what_changes": "the ligand L", "here": "Et"}], "method": {"slab": "The slab was cut from the bulk crystal, with 7 atomic layers and an H-capped back. The lowest 2 layers and their H are held. The cell has r²SCAN+rVV10's own lattice constants. This is the flat monohydride, whereas a wafer that was last cleaned in HF is rougher and richer in H. For this record DFT relaxed all but the 32 held atoms of the slab's 80 (Si₅₆H₂₄), in a periodic cell of 10.87 by 10.87 Å at 90° (1.18 nm²) that is 27.5 Å high. Any DFT that went into making the slab beforehand, as for its lattice constants, was done in our DFT code, another plane-wave PAW code.", "dft": "Plane-wave PAW DFT in VASP 6.6.1, with a cutoff of 500 eV, a 2×2 mesh of k-points shifted from Γ by 0.5 and 0.5 of a step, Gaussian smearing of 0.01 eV and a dipole correction. Each gas is one molecule in a box, at the same cutoff. The PAW datasets are VASP's B_GW, C_GW_new, H_GW and Si, whose projectors are applied in real space on slabs. Structures were converged on r²SCAN+rVV10's own forces, to 0.03 eV/Å unless a doubt says otherwise, by our optimiser, in which a learned potential only chooses the next point. Each energy is then a single point from a fresh start, with its total moment held at a whole number. Where a closed shell on a slab had orbitals that polarise easily, or a narrow gap, a start with opposed moments was tried too, and a triplet if that won, if the gap was narrow or, in r²SCAN+rVV10, if one atom had filled and empty levels close together. A molecule with a small gap was tried at other total moments. Other methods began from r²SCAN+rVV10's moments, and on a slab kept an open shell's total. The lowest state is given, and that search can miss a lower one. The values in HSE06-D3(BJ), rev-vdW-DF2 and RPBE are such single points on r²SCAN+rVV10's structures, and not those methods' own minima or saddles. RPBE has no dispersion term, so can put a state that dispersion binds, as it does a large adsorbed molecule, far too high. Short launches in RPBE start each run, seed its spins, and print the charges of r²SCAN+rVV10's orbitals, which they then hold still. Their energies and forces, of which VASP can warn, aren't used.", "search": "Paths were searched with the potential PET-MAD (PET-MAD-S 1.6, learned from r²SCAN without spin), with D3(BJ) added. From 2 choices of reacting atoms it relaxed 224 poses with the bonds half made, tried to climb from 33 of them to saddles, and drove the bonds from 20 other starts, and found 50 paths, repeats included. A second learned potential made 147 further searches for saddles and relaxed 200 poses of the adsorbed gas. 6 of the lowest paths were then tried in DFT. The record gives one that runs downhill from the gas if there is one, and otherwise the lowest, preferring those without side reactions. Each saddle has a negative curvature in DFT, and was followed down on both sides. A lower path, or another reaction altogether, may exist. Any barrier between the gas and the path's start wasn't searched for in DFT.", "clusters": "A value “on a cluster” is the slab's in HSE06-D3(BJ), plus the named method's less HSE06-D3(BJ)'s on C6H25BSi4, which is cut from each structure around the reacting atoms, with H on its 8 cut bonds. A gas is its own cluster. Those runs are PySCF's, all-electron and scalar-relativistic (X2C), with density fitting and no counterpoise correction. The functionals are in x2c-TZVPPall with added diffuse functions, and the VV10 and rVV10 terms are evaluated on densities that were converged without them. CCSD(T) is on restricted Hartree–Fock orbitals in x2c-TZVPPall, with a frozen core, and without the empty natural orbitals that MP2 and HSE06 hardly fill. MP2 adds those orbitals and the step to x2c-QZVPPall with diffuse functions, without extrapolating. Whatever the cluster leaves out, such as most of a molecule's binding by dispersion, stays the hybrid's. As a test of the cut, the change from r²SCAN+rVV10 to HSE06-D3(BJ) in the barrier differs by 0.04 eV between cluster and slab, or 5% of that value. In six other cases, ωB97M-V's values on a cluster lay a mean 0.07 eV (6%) from its values on the whole slab in our DFT code, mostly binding more, and 0.19 eV (25%) for one adsorption.", "zero_point_terms": "They are harmonic, from the vibrations of 20 atoms at and around the reacting bonds, with all the others held. Each is for r²SCAN+rVV10's own states, and needn't suit a method whose value is between others. None is given for a value whose free molecule isn't wholly among those atoms. DFT's are from central differences of 0.03 Å, which soften the turning of an X–H, so that a free H₂'s or HF's reads up to about 200i cm⁻¹. "}, "known_errors": ["This sort of step hasn't been checked against measurements. Where 17 of our saddles' energies from the gas were set against experiments, mostly for small molecules on silicon and metals, r²SCAN+rVV10 was off by 0.38 eV on average (70% of their mean size), and too low in 16. On the same structures the error was 0.30 eV (55%) in rev-vdW-DF2, 0.28 eV (51%) in RPBE. These checks, and any counts of repeated searches, are from calculations in our DFT code, another code. On our DFT code's structures for 81 cases, VASP's barriers and energies differed from that code's by a mean 0.016 eV in r²SCAN+rVV10 (1.4% of their mean size), by 0.009 eV or less in HSE06-D3(BJ) and RPBE (under 1%), and by 0.031 eV in rev-vdW-DF2 (3%). In the 38 quickest of 64 cases that were repeated whole, r²SCAN+rVV10's values differed by a median 0.013 eV (1%). But three of those searches ended with another path or site, and had values up to fourfold, or 1.5 eV, apart.", "In 97 random steps of this kind, searched with one potential, a second search with twice the tries found a path more than 0.1 eV lower, or one with no barrier, in 16, where barriers averaged 0.9 eV. Three slower ones hadn't ended, and neither search can find a mechanism that wasn't among its routes.", "In our DFT code, a finer k-mesh moved barriers and reaction energies by under 0.01 eV on average (under 1%), and by 0.17 eV at most.", "Energies are electronic ones, extrapolated to no smearing, with no zero-point, thermal or entropy terms and no spin–orbit coupling. They hold for this slab and coverage, and the slab's size wasn't varied for this case."], "reacting_bonds": {"site_and_mechanism": "at a SiH bonded to three Si, with that group's own hydrogen", "bonds_to_form": ["H79–C90", "B81–Si55"], "bonds_to_break": ["Si55–H79", "B81–C90"]}, "outcome": "One saddle was found on the path.", "values": [{"quantity": "barrier", "definition": "The energy of the saddle less that of the path's start.", "eV": {"r²SCAN+rVV10": 0.91, "CCSD(T) on a cluster": 1.07, "HSE06-D3(BJ)": 0.87, "rev-vdW-DF2": 0.85, "RPBE": 1.32, "ωB97M-V on a cluster": 1.12}, "agreement": "The slab's 3 methods with dispersion span 0.06 eV, or 7% of r²SCAN+rVV10's value.", "zero_point_term_to_add_eV": {"r²SCAN+rVV10": 0.03}}, {"quantity": "saddle's energy from the gas", "definition": "The energy of the saddle less that of the reactants apart. It's negative where the saddle lies below the gas's level.", "eV": {"r²SCAN+rVV10": 0.45, "CCSD(T) on a cluster": 0.52, "HSE06-D3(BJ)": 0.3, "rev-vdW-DF2": 0.34, "RPBE": 1.73, "ωB97M-V on a cluster": 0.57}, "agreement": "The slab's 3 methods with dispersion agree on the sign, and span 0.15 eV, or 33% of r²SCAN+rVV10's value. RPBE, without dispersion, has the same sign as r²SCAN+rVV10."}, {"quantity": "reverse barrier", "definition": "The energy of the saddle less that of the path's end.", "eV": {"r²SCAN+rVV10": 0.92, "CCSD(T) on a cluster": 1.06, "HSE06-D3(BJ)": 0.92, "rev-vdW-DF2": 0.87, "RPBE": 1.51, "ωB97M-V on a cluster": 1.06}, "agreement": "The slab's 3 methods with dispersion span 0.05 eV, or 5% of r²SCAN+rVV10's value.", "zero_point_term_to_add_eV": {"r²SCAN+rVV10": -0.02}}, {"quantity": "largest rise", "definition": "Each method's own largest rise from one state to a later one, between the reactants and the products, among the states that it calculated. In r²SCAN+rVV10 it's from the path's start to the saddle.", "eV": {"r²SCAN+rVV10": 0.91, "CCSD(T) on a cluster": 1.07, "HSE06-D3(BJ)": 0.87, "rev-vdW-DF2": 0.85, "RPBE": 1.73, "ωB97M-V on a cluster": 1.12}, "agreement": "The slab's 3 methods with dispersion span 0.06 eV, or 7% of r²SCAN+rVV10's value.", "zero_point_term_to_add_eV": {"r²SCAN+rVV10": 0.03}}, {"quantity": "adsorption energy", "definition": "The energy of the path's start less that of the reactants apart. It's negative where the gas binds, before it reacts. Only places near the reacting sites were searched.", "eV": {"r²SCAN+rVV10": -0.47, "CCSD(T) on a cluster": -0.55, "HSE06-D3(BJ)": -0.57, "rev-vdW-DF2": -0.51, "RPBE": 0.41, "ωB97M-V on a cluster": -0.55}, "agreement": "The slab's 3 methods with dispersion agree on the sign, and span 0.10 eV, or 21% of r²SCAN+rVV10's value. RPBE, without dispersion, has the opposite sign to r²SCAN+rVV10."}, {"quantity": "reaction energy", "definition": "The energy of the products apart less that of the reactants apart. It's negative where the step releases energy. The surface after was relaxed from this path's end, and may not be in its lowest form.", "eV": {"r²SCAN+rVV10": -0.29, "CCSD(T) on a cluster": -0.33, "HSE06-D3(BJ)": -0.41, "rev-vdW-DF2": -0.33, "RPBE": 0.08, "ωB97M-V on a cluster": -0.27}, "agreement": "The slab's 3 methods with dispersion agree on the sign, and span 0.12 eV, or 41% of r²SCAN+rVV10's value. RPBE, without dispersion, has the opposite sign to r²SCAN+rVV10."}, {"quantity": "reaction energy to the lowest product found", "definition": "The same equation's energy, to the lowest product of a separate search over sites and conformers, which a learned potential proposed and DFT relaxed. No path to that product was calculated. This case's series take this value. Its route or site, before it relaxed: at a SiH bonded to three Si, with that group's own hydrogen. In it Si55 is bonded to B81, Si47, Si42 and Si54; B81 is bonded to C97, C90 and Si55. It's the lower of the two in r²SCAN+rVV10, but in RPBE the product of the plain reaction energy lies lower.", "eV": {"r²SCAN+rVV10": -0.35, "HSE06-D3(BJ)": -0.47, "rev-vdW-DF2": -0.39, "RPBE": 0.12}, "agreement": "The slab's 3 methods with dispersion agree on the sign, and span 0.12 eV, or 34% of r²SCAN+rVV10's value. RPBE, without dispersion, has the opposite sign to r²SCAN+rVV10."}, {"quantity": "reaction energy before anything leaves", "definition": "The energy of the path's end less that of the reactants apart.", "eV": {"r²SCAN+rVV10": -0.48, "CCSD(T) on a cluster": -0.54, "HSE06-D3(BJ)": -0.62, "rev-vdW-DF2": -0.53, "RPBE": 0.23, "ωB97M-V on a cluster": -0.48}, "agreement": "The slab's 3 methods with dispersion agree on the sign, and span 0.14 eV, or 29% of r²SCAN+rVV10's value. RPBE, without dispersion, has the opposite sign to r²SCAN+rVV10."}, {"quantity": "desorption energy of what leaves", "definition": "The energy of the products apart less that of the path's end. It includes the surface's relaxation afterwards, and no barrier to it was searched for.", "eV": {"r²SCAN+rVV10": 0.19, "CCSD(T) on a cluster": 0.21, "HSE06-D3(BJ)": 0.22, "rev-vdW-DF2": 0.2, "RPBE": -0.15, "ωB97M-V on a cluster": 0.21}, "agreement": "The slab's 3 methods with dispersion agree on the sign, and span 0.03 eV, or 16% of r²SCAN+rVV10's value. RPBE, without dispersion, has the opposite sign to r²SCAN+rVV10.", "zero_point_term_to_add_eV": {"r²SCAN+rVV10": -0.01}}], "rate_constants": {"about": "log₁₀ of rates in s⁻¹ over one saddle at one site, by harmonic transition-state theory. Each takes its method's energies, and r²SCAN+rVV10's quantum vibrations of the atoms that the zero-point terms cover, with those under 50 cm⁻¹ raised to that. The spread is that of the methods with dispersion. It isn't the whole error, since tunnelling, other paths, anharmonic motion and the other atoms' entropy are left out. None is given where a barrier is too low for the theory, or from a molecule that the method binds by under 3kT. They haven't been checked against measurements, and aren't rates of growth or etching.", "tables": [{"of": "From the path's start over the saddle. The molecule can desorb instead, so this doesn't rank gases by how readily they react.", "rates": [{"celsius": 100, "log10_per_second": {"r²SCAN+rVV10": -0.5, "CCSD(T) on a cluster": -2.6, "HSE06-D3(BJ)": 0.1, "rev-vdW-DF2": 0.4, "RPBE": null, "ωB97M-V on a cluster": -3.2}, "spread_in_decades": 3.6}, {"celsius": 200, "log10_per_second": {"r²SCAN+rVV10": 2.2, "CCSD(T) on a cluster": 0.6, "HSE06-D3(BJ)": 2.7, "rev-vdW-DF2": 2.9, "RPBE": null, "ωB97M-V on a cluster": 0.1}, "spread_in_decades": 2.8}, {"celsius": 300, "log10_per_second": {"r²SCAN+rVV10": 4.0, "CCSD(T) on a cluster": 2.6, "HSE06-D3(BJ)": 4.4, "rev-vdW-DF2": 4.5, "RPBE": null, "ωB97M-V on a cluster": 2.2}, "spread_in_decades": 2.3}, {"celsius": 400, "log10_per_second": {"r²SCAN+rVV10": 5.2, "CCSD(T) on a cluster": 4.1, "HSE06-D3(BJ)": 5.6, "rev-vdW-DF2": 5.7, "RPBE": null, "ωB97M-V on a cluster": 3.7}, "spread_in_decades": 2.0}]}, {"of": "Backwards from the path's end over the saddle. The molecule can desorb instead, so this doesn't rank gases by how readily they react.", "rates": [{"celsius": 100, "log10_per_second": {"r²SCAN+rVV10": -1.4, "CCSD(T) on a cluster": -3.3, "HSE06-D3(BJ)": -1.3, "rev-vdW-DF2": -0.7, "RPBE": null, "ωB97M-V on a cluster": -3.2}, "spread_in_decades": 2.6}, {"celsius": 200, "log10_per_second": {"r²SCAN+rVV10": 1.1, "CCSD(T) on a cluster": -0.4, "HSE06-D3(BJ)": 1.1, "rev-vdW-DF2": 1.6, "RPBE": null, "ωB97M-V on a cluster": -0.4}, "spread_in_decades": 2.0}, {"celsius": 300, "log10_per_second": {"r²SCAN+rVV10": 2.7, "CCSD(T) on a cluster": 1.4, "HSE06-D3(BJ)": 2.7, "rev-vdW-DF2": 3.1, "RPBE": null, "ωB97M-V on a cluster": 1.5}, "spread_in_decades": 1.7}, {"celsius": 400, "log10_per_second": {"r²SCAN+rVV10": 3.8, "CCSD(T) on a cluster": 2.7, "HSE06-D3(BJ)": 3.8, "rev-vdW-DF2": 4.2, "RPBE": null, "ωB97M-V on a cluster": 2.8}, "spread_in_decades": 1.5}]}]}, "notes": ["HSE06-D3(BJ)'s exact exchange is on VASP's coarser grid (PRECFOCK = Fast). "], "states": {"about": "All of these are r²SCAN+rVV10's, unless a key names another method. An atom's number is its place in the cell, and a bonded neighbour is any atom within about 1.3 times the sum of the covalent radii, which at a saddle can be a mere contact. Energies count from the surface before the step, with any arriving gas far away. An imaginary wavenumber is from DFT's curvature along a direction that the optimiser's model gave, so its size is roughly a lower limit. Stiff vibrations are the harmonic ones above 1300 cm⁻¹, of the atoms around the reacting bonds alone. A slab's gap and edges are those of the whole thin slab at its k-points, surface states and underside included, so they aren't the material's own. Those points omit Γ, so they can overstate even the slab's gap, and serve only to compare states. Where a molecule has no bound empty level, its LUMO is a state of its box. The dipole is the whole cell's, and is positive where its positive end is on top. Bader's charges are left out where their basins were doubtful, and on a slab with covalent bonds between like atoms, where their signs can mislead. Hirshfeld's are on another scale, and are usually several times smaller. ", "in_order": [{"state": "the surface before the step", "is": "a minimum", "lengths_Å": {"Si55–H79": 1.49}, "stiff_vibrations_per_cm": [2153, 2159], "bonded_neighbours_Å": {"Si55": "H79 1.49, Si47 2.35, Si42 2.36, Si54 2.41", "H79": "Si55 1.49"}, "hirshfeld_charges_e": {"Si55": 0.07, "H79": -0.07}, "gap_eV": {"r²SCAN+rVV10": 1.69, "HSE06-D3(BJ)": 2.12}, "band_edges_from_the_vacuum_eV": {"r²SCAN+rVV10": {"highest_filled": -5.25, "lowest_empty": -3.56}, "HSE06-D3(BJ)": {"highest_filled": -5.5, "lowest_empty": -3.38}}, "dipole_e_Å": 0.04}, {"state": "the arriving gas", "is": "a molecule of BC₆H₁₅", "lengths_Å": {"B81–C90": 1.57}, "bonded_neighbours_Å": {"B81": "C90 1.57, C97 1.57, C83 1.57", "C90": "H94 1.10, H95 1.10, C89 1.53, B81 1.57"}, "hirshfeld_charges_e": {"B81": 0.19, "C90": -0.13}, "homo_lumo_gap_eV": {"r²SCAN+rVV10": 5.99, "HSE06-D3(BJ)": 6.82}}, {"state": "the path's start", "is": "a minimum", "energy_eV": -0.47, "lengths_Å": {"H79–C90": 2.6, "B81–Si55": 3.6, "Si55–H79": 1.49, "B81–C90": 1.58}, "bonded_neighbours_Å": {"Si55": "H79 1.49, Si42 2.35, Si47 2.35, Si54 2.40", "H79": "Si55 1.49", "B81": "C97 1.58, C90 1.58, C83 1.58", "C90": "H94 1.10, H95 1.11, C89 1.53, B81 1.58"}, "hirshfeld_charges_e": {"Si55": 0.09, "H79": -0.05, "B81": 0.17, "C90": -0.13}, "gap_eV": {"r²SCAN+rVV10": 1.69, "HSE06-D3(BJ)": 2.12}, "dipole_e_Å": 0.06}, {"state": "the saddle", "is": "a saddle", "energy_eV": 0.45, "lengths_Å": {"H79–C90": 1.45, "B81–Si55": 2.21, "Si55–H79": 1.9, "B81–C90": 1.82}, "angles_deg": {"Si55–H79–C90": 168, "B81–C90–H79": 44, "H79–Si55–B81": 35, "C90–B81–Si55": 111}, "imaginary_wavenumber_per_cm": 885, "bonded_neighbours_Å": {"Si55": "H79 1.90, B81 2.21, Si47 2.37, Si42 2.38, Si54 2.42", "H79": "B81 1.28, Si55 1.90", "B81": "H79 1.28, C83 1.61, C97 1.61, C90 1.82, Si55 2.21", "C90": "H94 1.09, H95 1.09, C89 1.52, B81 1.82"}, "hirshfeld_charges_e": {"Si55": 0.09, "H79": 0.03, "B81": 0.02, "C90": -0.06}, "gap_eV": {"r²SCAN+rVV10": 1.68, "HSE06-D3(BJ)": 2.11}, "dipole_e_Å": 0.23}, {"state": "the path's end", "is": "a minimum", "energy_eV": -0.48, "lengths_Å": {"H79–C90": 1.09, "B81–Si55": 2.02, "Si55–H79": 4.44, "B81–C90": 4.39}, "bonded_neighbours_Å": {"Si55": "B81 2.02, Si42 2.36, Si47 2.38, Si54 2.40", "H79": "C90 1.09", "B81": "C83 1.56, C97 1.56, Si55 2.02", "C90": "H94 1.09, H95 1.09, H79 1.09, C89 1.52"}, "hirshfeld_charges_e": {"Si55": 0.04, "H79": 0.03, "B81": 0.11, "C90": -0.11}, "gap_eV": {"r²SCAN+rVV10": 1.7, "HSE06-D3(BJ)": 2.12}, "dipole_e_Å": 0.25}, {"state": "the surface after the step", "is": "a minimum", "lengths_Å": {"B81–Si55": 2.03}, "stiff_vibrations_per_cm": [1384, 1463, 2146, 2904, 3002, 3004, 3048], "bonded_neighbours_Å": {"Si55": "B81 2.03, Si42 2.36, Si47 2.37, Si54 2.40", "B81": "C83 1.56, C97 1.56, Si55 2.03"}, "hirshfeld_charges_e": {"Si55": 0.04, "B81": 0.11}, "gap_eV": {"r²SCAN+rVV10": 1.69, "HSE06-D3(BJ)": 2.12}, "band_edges_from_the_vacuum_eV": {"r²SCAN+rVV10": {"highest_filled": -4.95, "lowest_empty": -3.25}, "HSE06-D3(BJ)": {"highest_filled": -5.21, "lowest_empty": -3.09}}, "dipole_e_Å": 0.24}, {"state": "the leaving gas", "is": "a molecule of C₂H₆", "lengths_Å": {"H79–C90": 1.09}, "bonded_neighbours_Å": {"H79": "C90 1.09", "C90": "H95 1.09, H94 1.09, H79 1.09, C89 1.52"}, "hirshfeld_charges_e": {"H79": 0.04, "C90": -0.11}, "homo_lumo_gap_eV": {"r²SCAN+rVV10": 8.34, "HSE06-D3(BJ)": 8.75}}]}, "structures": {"about": "Positions in Å of the reacting groups and the atoms that hold them, with the vacuum along +z. The slab is periodic in its plane, so two bonded atoms may be printed a cell apart. The minima and saddles are r²SCAN+rVV10's.", "the path's start": "Si42 6.87 9.43 13.72; Si47 9.59 12.16 13.73; Si54 10.38 8.64 14.92; Si55 8.68 10.34 14.91; H79 8.31 10.67 16.31; B81 8.07 11.64 18.21; C82 7.16 13.99 18.62; C83 7.87 13.08 17.60; H84 6.98 14.99 18.21; H85 6.19 13.59 18.92; H86 7.76 14.11 19.53; H87 7.25 13.04 16.69; H88 8.82 13.55 17.32; C89 5.56 10.92 17.61; C90 6.83 10.69 18.44; H91 4.77 10.21 17.86; H92 5.78 10.80 16.54; H93 5.16 11.93 17.74; H94 7.13 9.64 18.39; H95 6.59 10.83 19.51; C96 9.72 9.84 19.29; C97 9.49 11.25 18.76; H98 9.54 9.09 18.51; H99 10.74 9.69 19.66; H100 9.04 9.60 20.11; H101 10.24 11.50 18.00; H102 9.70 11.99 19.56", "the saddle": "Si42 6.90 9.44 13.73; Si47 9.59 12.14 13.75; Si54 10.38 8.64 14.92; Si55 8.68 10.36 15.02; H79 7.63 10.20 16.60; B81 8.34 11.16 17.05; C82 7.58 13.49 18.03; C83 7.92 12.68 16.77; H84 7.36 14.53 17.79; H85 6.71 13.09 18.56; H86 8.42 13.50 18.74; H87 7.09 12.74 16.06; H88 8.76 13.19 16.27; C89 5.52 10.76 17.29; C90 6.88 10.38 17.84; H91 4.72 10.26 17.85; H92 5.41 10.47 16.24; H93 5.34 11.84 17.35; H94 6.96 9.31 18.01; H95 7.09 10.87 18.80; C96 9.66 9.45 18.63; C97 9.64 10.80 17.91; H98 9.40 8.62 17.96; H99 10.65 9.22 19.05; H100 8.95 9.43 19.46; H101 10.55 10.89 17.29; H102 9.76 11.60 18.66", "the path's end": "Si42 6.89 9.45 13.74; Si47 9.59 12.12 13.72; Si54 10.39 8.65 14.92; Si55 8.68 10.33 15.00; H79 6.23 9.13 18.50; B81 8.44 11.11 16.86; C82 6.88 12.39 18.60; C83 7.11 11.85 17.19; H84 5.98 13.01 18.65; H85 6.75 11.58 19.32; H86 7.72 13.00 18.94; H87 6.24 11.29 16.83; H88 7.15 12.71 16.48; C89 4.13 9.68 18.50; C90 5.33 8.97 19.10; H91 3.23 9.53 19.09; H92 3.92 9.31 17.49; H93 4.29 10.76 18.42; H94 5.17 7.89 19.16; H95 5.54 9.33 20.12; C96 9.34 9.75 18.74; C97 9.64 10.98 17.85; H98 9.17 8.85 18.13; H99 10.17 9.54 19.41; H100 8.45 9.90 19.35; H101 10.61 10.82 17.35; H102 9.75 11.86 18.49"}, "run_times": ["search for the step's paths with the learned potential PET-MAD and D3(BJ) (102 atoms): 2,116 s on 16 vCPUs (AMD EPYC).", "first guesses at the step's saddles with the learned potential PET-MAD and D3(BJ) (102 atoms): 327 s on 16 vCPUs (AMD EPYC).", "searches for saddles and their ends with a learned potential, and not DFT, 3 runs (102 atoms): 16 to 63 s each on one shared H100.", "relaxations with a learned potential, and not DFT, 2 runs (94 to 102 atoms): 27 to 30 s each on one shared H100.", "checks of the proposed structures with the learned potential PET-MAD and D3(BJ), 2 runs (102 atoms): 29 to 142 s each on 8 vCPUs (AMD EPYC).", "search for the lowest product with the learned potential PET-MAD and D3(BJ) (102 atoms): 335 s on 16 vCPUs (AMD EPYC).", "single points of a molecule or a capped cluster in HSE06-D3(BJ), ωB97M-V, r²SCAN+rVV10, in a triple-zeta basis, in PySCF, 4 runs (8 to 28 atoms): 24 to 202 s each on 8 vCPUs (AMD EPYC, Intel Xeon).", "CCSD(T) of a molecule or a capped cluster in a triple-zeta basis, with MP2 in a quadruple-zeta one, in PySCF, 3 runs (8 to 22 atoms): 15 to 309 s each on 8 vCPUs (AMD EPYC, Intel Xeon).", "single points of a molecule or a capped cluster in HSE06-D3(BJ), ωB97M-V, r²SCAN+rVV10, in a triple-zeta basis, in PySCF, 3 runs (36 atoms): 227 to 266 s each on 16 vCPUs (AMD EPYC, Intel Xeon).", "CCSD(T) of a molecule or a capped cluster in a triple-zeta basis, with MP2 in a quadruple-zeta one, in PySCF, in which at least one calculation stopped for want of memory, 3 runs (36 atoms): 112 to 117 s each on 16 vCPUs (AMD EPYC, Intel Xeon).", "CCSD(T) of a molecule or a capped cluster in a triple-zeta basis, with MP2 in a quadruple-zeta one, in PySCF, 3 runs (36 atoms): 1,568 to 1,887 s each on 32 vCPUs (AMD EPYC, Intel Xeon).", "CCSD(T) of a molecule or a capped cluster in a triple-zeta basis, with MP2 in a quadruple-zeta one, in PySCF (28 atoms): 1,235 s on 16 vCPUs (AMD EPYC)."]}